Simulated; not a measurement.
{"formula": "Fe2Ru2Ir5", "space_group": "C2/m", "property": "Mössbauer parameters", "of": {"nucleus": "193Ir"}, "method": {"name": "r²SCAN", "program": "dft", "known_error": "These runs use the DFT code's usual PAW data, as the ground state did."}, "notes": ["The hyperfine field rests on the calculated magnetic order, leaves out its orbital and dipolar parts, which can be as large, and isn't given as a value. It has hardly been tested at this nucleus, and may be several times off.", "Spin–orbit coupling is left out, which can move the gradients at and beside Ir. In our tests it moved some heavy elements' by next to nothing, and Bi's in Bi₂Se₃ by over half.", "The gradients are those of the magnetic state, whose order, uneven filling of the orbitals or slight distortion can give a site a gradient or an asymmetry that the structure's symmetry forbids.", "Where the asymmetry is near 1, the signs and Vzz's axis say little.", "The remaining notes are on the crystal's structure and ground state.", "r²SCAN puts the magnetic metals Cr, Fe and Co too low in energy beside many of their compounds, so one that has been made can seem unstable, most of all where that element is among its competing phases.", "r²SCAN can give a metal moments that are too large, or that the real one lacks, and can choose the wrong order."], "structure": {"cell": {"a": 11.195, "b": 3.813, "c": 6.036, "beta": 107.83}, "sites": [["Fe", "4i", 0.2206, 0, 0.3293], ["Ru", "4i", 0.3316, 0, 0.0056], ["Ir", "2a", 0, 0, 0], ["Ir", "4i", 0.1155, 0, 0.6705], ["Ir", "4i", 0.441, 0, 0.6671]], "relaxed_in": "r²SCAN", "starting_structure": "a calculated one from the Alexandria database"}, "values": {"sites": {"Ir1": {"isomer_shift_mm_per_s": 0.56, "quadrupole_splitting_mm_per_s": 0.83, "Vzz_1e21_V_per_m2": 5.06, "asymmetry": 0.66, "Vzz_axis": "at 76° to its shortest bond (to Fe)", "contact_hyperfine_field_T": null}, "Ir2": {"isomer_shift_mm_per_s": 0.59, "quadrupole_splitting_mm_per_s": -0.91, "Vzz_1e21_V_per_m2": -5.73, "asymmetry": 0.43, "Vzz_axis": "at 44° to its shortest bond (to Ru)", "contact_hyperfine_field_T": null}, "Ir3": {"isomer_shift_mm_per_s": 0.39, "quadrupole_splitting_mm_per_s": -0.63, "Vzz_1e21_V_per_m2": -3.59, "asymmetry": 0.92, "Vzz_axis": "at 89° to its shortest bond (to Fe)", "contact_hyperfine_field_T": null}}, "mean_isomer_shift_mm_per_s": 0.5}, "ground_state": {"method": "r²SCAN", "program": "dft", "energy_above_hull_meV_per_atom": 85, "magnetic_order": "antiferromagnetic"}, "notes_on_the_results": {"notes": ["The parameters are for atoms at rest. Velocities are for the γ ray of 73 keV. The splitting has the sign of eQVzz, for the ground level's tabulated quadrupole moment Q of +751 mb (Stone, IAEA, INDC(NDS)-0833, 2021). A site's number counts its element's sites in the structure's order.", "At Ir1 the calculation gives a contact hyperfine field of zero.", "At Ir2 the calculation gives a contact hyperfine field of size 17.4 T.", "At Ir3 the calculation gives a contact hyperfine field of size 11.3 T.", "By Löwdin's projections in the DFT code, Ir1's d orbitals hold 7.90 electrons, and dxy + dx²−y² − (dxz + dyz)/2 − dz² is +0.07, with z along the axis of Vzz; Ir2's d orbitals hold 7.90 electrons, and dxy + dx²−y² − (dxz + dyz)/2 − dz² is 0.00, with z along the axis of Vzz; Ir3's d orbitals hold 7.93 electrons, and dxy + dx²−y² − (dxz + dyz)/2 − dz² is +0.03, with z along the axis of Vzz. These counts move charge from anions to cations, so they compare only between sites with like neighbours, and to about 0.03 electron. A positive imbalance makes Vzz more positive, but uneven p orbitals, which aren't counted, often outweigh it.", "The isomer shift is against Ir metal, from the density at the nucleus by a straight line that is fitted to the measured shifts of 7 sites. So few sites make the known error itself unsure, and five of them are complex ions, which we calculated in salts of our own choice."]}, "run_times": {"this_property": ["r²SCAN single point with electric field gradients (9 atoms, 3,402 k-points, spin-polarised): 6.7 min on 16 vCPUs (Intel Xeon).", "r²SCAN single point with electric field gradients on a coarser k-mesh as a check (9 atoms, 1,617 k-points, spin-polarised): 3.5 min on 16 vCPUs (Intel Xeon).", "r²SCAN single point (9 atoms, 784 k-points, spin-polarised): 97 s on 16 vCPUs (AMD EPYC).", "Together these used 3.2 vCPU-hours."]}}